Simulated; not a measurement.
{"formula": "LaGdO2Cl2", "space_group": "P4mm", "property": "Bader charges", "method": {"name": "r²SCAN, with Bader's analysis of the density", "program": "our DFT code", "known_error": "In our tests on over 100 crystals, our DFT code's and VASP's mean charges of an element differed by 0.01 e in the median, and by about 0.3 e at most, in perchlorates, where our DFT code's match a calculation with all the electrons."}, "notes": ["A Bader charge is not an oxidation state: in a salt it's usually smaller, and in an alloy it also counts how the atoms share the space.", "Our own script averages the atoms' charges, and gives any maximum of the density on a bond between two like atoms of a non-metal or metalloid to those atoms.", "The remaining notes are on the crystal's structure and ground state.", "The gap in r²SCAN is typically 20 to 30% too narrow, by our tests.", "r²SCAN can choose the wrong magnetic order, or give one to a crystal that really has none."], "values": {"mean_charges_e": {"La": 2.12, "Gd": 2.15, "O": -1.35, "Cl": -0.79}, "mean_basin_volumes_Å3": {"La": 18.5, "Gd": 15.6, "O": 12.5, "Cl": 26.1}}, "structure": {"cell": {"a": 4.029, "c": 6.857}, "sites": [["La", "1a", 0, 0, 0], ["Gd", "1b", 0.5, 0.5, 0.3443], ["O", "2c", 0.5, 0, 0.1828], ["Cl", "1a", 0, 0, 0.541], ["Cl", "1b", 0.5, 0.5, 0.8013]], "relaxed_in": "r²SCAN", "starting_structure": "a calculated one from the Materials Project"}, "ground_state": {"method": "r²SCAN", "program": "our DFT code", "energy_above_hull_meV_per_atom": 13, "magnetic_order": "antiferromagnetic"}, "run_times": {"this_property": ["Our DFT code, r²SCAN single point with Bader charges (12 atoms, 192 k-points, spin-polarised): 3.2 min on 4 vCPUs (Intel Xeon)."]}}